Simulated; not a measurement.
{"formula": "Na5Al3F14", "space_group": "P4/mnc", "property": "band gap under pressure", "method": {"name": "r²SCAN, from cells of slightly less and more volume with the shape and atoms relaxed, at 0 K", "program": "dft", "known_error": "In our tests of r²SCAN on nine mostly stiff crystals without moments, the gap's dE/d ln V was on average 1.0 eV from the measured one and its dE/dP 7 meV per GPa, though a soft crystal's error per GPa can be many times that."}, "notes": ["The remaining notes are on the crystal's structure and ground state.", "The gap of a halide in r²SCAN is typically 25 to 35% too narrow, by our tests."], "caution": "Some of these results are doubtful; see the notes after them.", "values": {"gap_slope_with_pressure_meV_per_GPa": 106, "gap_slope_with_log_volume_eV": -5.63, "least_direct_gap_slope_with_log_volume_eV": -5.6, "hydrostatic_bulk_modulus_GPa": 52.9}, "structure": {"cell": {"a": 6.952, "c": 10.375}, "sites": [["Na", "2a", 0, 0, 0], ["Na", "8g", 0.2199, 0.7199, 0.25], ["Al", "2b", 0, 0, 0.5], ["Al", "4c", 0, 0.5, 0], ["F", "4e", 0, 0, 0.3272], ["F", "8h", 0.2522, 0.5735, 0], ["F", "16i", 0.0413, 0.3197, 0.1207]], "relaxed_in": "r²SCAN", "starting_structure": "a measured one from the Crystallography Open Database"}, "ground_state": {"method": "r²SCAN", "program": "dft", "energy_above_hull_meV_per_atom": 0, "band_gap_eV": 7.8, "magnetic_order": "none"}, "notes_on_the_results": {"notes": ["With 2% less and more volume (steps of 0.02 in ln V), and the shape and atoms relaxed, the pressure changes by +1.11 and −1.00 GPa, which is a bulk modulus of 52.9 GPa. Each 1% of volume changes a by 0.34% and c by 0.32%.", "The r²SCAN gap changes by +114 meV when squeezed and by −111 meV when stretched, so dE/d ln V is −5.63 eV and dE/dP is 106.4 meV per GPa.", "The least direct gap changes by +113 meV when squeezed and by −111 meV when stretched, so its dE/d ln V is −5.60 eV and its dE/dP is 105.9 meV per GPa.", "Its elastic constants didn't settle whether the structure is mechanically stable, and these results are for it with its symmetry kept."]}, "run_times": {"this_property": ["r²SCAN relaxation in a fixed cell, 5 runs (44 atoms, 72 k-points): from 17 s (4 steps) to 27 s (3 steps) on 16 vCPUs (AMD EPYC), summing to 98 s.", "r²SCAN single point with band energies, 3 runs (44 atoms, 36 k-points, bands at 21 k-points): 7 to 13 s each on 16 vCPUs (AMD EPYC), summing to 32 s.", "Together these used 35 vCPU-minutes."]}}